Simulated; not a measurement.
{"formula": "BaSr4Co2N4", "space_group": "P4/ncc", "property": "electric field gradients and quadrupole couplings", "method": {"name": "r²SCAN", "program": "dft", "known_error": "In our tests on 74 crystals, none a known magnet or with a U, 83 quadrupole couplings lay typically 10% from the measured ones, but small ones can be far off, and in four salts with nearly degenerate d orbitals Fe's Mössbauer splittings were mostly 1.6 to 3 times too large."}, "notes": ["The gradients are for atoms at rest. Vzz is the tensor's principal value of largest size. A coupling is the size of eQVzz/h, for the isotope's tabulated quadrupole moment Q (Stone, IAEA, INDC(NDS)-0833, 2021).", "The gradients are those of the magnetic state, whose order, uneven filling of the orbitals or slight distortion can give a site a gradient or an asymmetry that the structure's symmetry forbids. Where it makes a site's atoms differ, the largest is given. An NQR line leaves out the hyperfine field of that order, which would split it.", "The remaining notes are on the crystal's structure and ground state.", "r²SCAN can choose the wrong magnetic order, or give one to a crystal that really has none."], "caution": "Some of these results are doubtful; see the notes after them.", "values": {"sites": {"Ba": {"Vzz_1e21_V_per_m2": 25.6, "asymmetry": 0.0, "isotope": "137Ba", "quadrupole_coupling_size_MHz": 146, "highest_NQR_line_MHz": 73.2}, "Sr": {"Vzz_1e21_V_per_m2": -7.18, "asymmetry": 0.53, "isotope": "87Sr", "quadrupole_coupling_size_MHz": 52.9, "highest_NQR_line_MHz": 8.62}, "Co": {"Vzz_1e21_V_per_m2": -4.09, "asymmetry": 0.71, "Vzz_axis": "towards a neighbouring N", "isotope": "59Co", "quadrupole_coupling_size_MHz": 41.5, "highest_NQR_line_MHz": 8.43}, "N": {"Vzz_1e21_V_per_m2": 1.91, "asymmetry": 0.88, "isotope": "14N", "quadrupole_coupling_size_MHz": 0.946, "highest_NQR_line_MHz": 0.918}}}, "structure": {"origin_choice": 2, "cell": {"a": 8.799, "c": 12.404}, "sites": [["Ba", "4c", 0.25, 0.25, 0.1573], ["Sr", "16g", 0.0802, 0.6314, 0.0984], ["Co", "8f", 0.0919, 0.9081, 0.25], ["N", "16g", 0.0576, 0.6354, 0.8887]], "relaxed_in": "r²SCAN", "starting_structure": "a guess, made by putting other elements into another crystal's structure, and relaxing or resizing it with learned potentials"}, "ground_state": {"method": "r²SCAN", "program": "dft", "energy_above_hull_meV_per_atom": 0, "magnetic_order": "antiferromagnetic"}, "notes_on_the_results": {"notes": ["By Löwdin's projections, Co's d orbitals hold 7.59 electrons, and dxy + dx²−y² − (dxz + dyz)/2 − dz² is +0.88, with z along the axis of Vzz. These counts move charge from anions to cations, so they compare only between sites with like neighbours, and to about 0.03 electron. A positive imbalance makes Vzz more positive, but uneven p orbitals, which aren't counted, often outweigh it.", "Where the asymmetry is near 1, Vzz's sign and axis say little.", "The remaining notes are on the crystal's structure and ground state.", "Without a U, the gap in r²SCAN of a compound with moments on an open d shell can be several times too narrow."]}, "run_times": {"this_property": ["r²SCAN single point with electric field gradients (44 atoms, 36 k-points, spin-polarised): 2.2 min on 16 vCPUs (Intel Xeon).", "r²SCAN single point (44 atoms, 36 k-points, spin-polarised): 4.2 min on 16 vCPUs (Intel Xeon).", "Together these used 1.7 vCPU-hours."]}}